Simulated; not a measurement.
{"material": "amorphous SiO₂/largely crystalline HfO₂ with an oxide layer of 75% La and 25% Lu", "family": "dipole layers between amorphous silica and largely crystalline hafnia", "design": {"dopant": "Lu", "codopant": "La", "share": 75}, "added_cations_1e14_per_cm2": {"La": 5.44, "Lu": 1.81}, "method": "Learned potentials made this structure. NEP89 quenched the two films, and PET-MAD relaxed them, and then, with every mass set to 25 u, melted the middle of the stack at 5000 K, held it at 3200 K for 4.5 ps, cooled it to 1400 K in 9 ps and then to 100 K, and relaxed it. r²SCAN at 500 eV (PAW, Γ point, dipole correction) then relaxed it for up to 12 steps, towards 0.12 eV/Å. Atoms tagged 0 stayed where the potentials put them, and those tagged 2 moved as one body. The undoped stacks' and crystalline oxides' values were calculated beforehand in the DFT code, with the same PAW files. A threshold shift is the vacuum step of a blank, which is the same stack with a layer of HfO₂, less this stack's.", "check_against_measurements": "This method missed its check: for six elements, differences between mean shifts were 0.32 V off, where 0.25 was allowed and predicting no change gives 0.44. That supports a large change's direction, and not its size. The other quantities are unchecked. No measured shift was compared for Lu.", "limits": "There is no silicon channel, gate metal or fixed charge, and the layer was put at the interface by hand. The potentials have no explicit long-range electrostatics. PET-MAD's energies favour large dipoles more than r²SCAN's do, so it probably exaggerates differences between layers. The slab's free faces can set its gap. The melt's height is fixed by an assumed volume for each oxide, which the added thickness mostly repeats.", "note": "This is one small glass. Its step scatters from glass to glass by 0.6 to 1.2 V, depending on the layer, so only the mean of many is a prediction. A state's shares are as the DFT code divides it among the atoms, and another division would give other shares.", "zero_of_the_shifts": "The blank only adds HfO₂ to HfO₂, which should shift nothing, yet its vacuum step lies 0.26 ± 0.05 V from that of the stack with no layer, for an unknown cause. So the zero of these shifts is unsure by about that much, and those from the blank were mostly more negative than the measured ones.", "threshold_shift_of_all_cells_V": {"mean": -0.518, "standard_error": 0.065, "cells": 128, "mean_from_the_stack_with_no_layer": -0.254}, "r2SCAN": {"vacuum_step_hafnia_less_silica_eV": -0.753, "slab_gap_eV": 4.343, "highest_filled_state_shares": {"Si": 0.0, "O": 0.95, "Hf": 0.04, "La": 0.01, "Lu": 0.0}, "lowest_empty_state_shares": {"Si": 0.0, "O": 0.41, "Hf": 0.56, "La": 0.03, "Lu": 0.0}, "threshold_shift_V": -0.727, "largest_force_left_eV_per_angstrom": 0.063, "dopants": {"La": {"effective_coordination_number": 6.17, "oxygen_bond_angstrom": 2.474, "share_of_its_oxygens_on_Si": 0.52, "share_of_its_oxygens_on_Hf": 0.67}, "Lu": {"effective_coordination_number": 4.33, "oxygen_bond_angstrom": 2.152, "share_of_its_oxygens_on_Si": 0.89, "share_of_its_oxygens_on_Hf": 0.11}}, "Si_O_Si_bridges": 38, "oxygens_on_one_Si": 21, "O_O_bonds": 0}, "structure_from_the_learned_potentials": {"cell_angstrom": [10.5, 10.5, 29.0], "elements": "Si O Si O O O O O O Si O O Si O O O Si O O O Si O O O Si O O O O O Si O Si Si Si Si Si Si O O O O O Si Si O O O Si O O Si O Si Si O O Si O Si O O O O Si O O O O O Si O O Hf O O O O O O O O Hf Hf O Hf O O Hf O O O O O O O O O Hf Hf Hf Hf Hf Hf Hf O Hf O O O O O Hf Hf Hf Hf O O O Hf O O O Hf O O O Hf O O O O O Hf Hf O O O O Hf O Hf O O O O La O La O La O O O O La La O O O O La Lu Lu", "tags": "00101001100001000111111100000101000011100011011011010110011001000110111021122122111211212121211222121211122111121121221122221122221212211212122111111111111111111111", "positions_angstrom": [[4.132, 8.754, 5.756], [2.688, 8.373, 5.055], [6.324, 8.031, 17.962], [7.721, 10.191, 6.118], [2.161, 9.021, 11.728], [3.812, 10.216, 6.364], [1.936, 1.716, 5.875], [3.969, 2.869, 10.061], [2.857, 7.302, 15.069], [5.612, 3.394, 6.468], [0.353, 2.418, 7.965], [10.269, 0.332, 6.471], [8.254, 7.881, 8.292], [9.539, 2.843, 10.142], [8.756, 3.938, 7.727], [3.432, 5.638, 8.175], [9.342, 2.672, 8.558], [1.548, 1.801, 10.363], [9.23, 7.004, 11.941], [6.534, 2.071, 10.273], [2.654, 7.594, 11.079], [5.847, 4.594, 10.479], [0.778, 3.566, 12.033], [1.587, 6.639, 10.146], [0.407, 1.832, 6.426], [3.043, 1.366, 8.144], [9.001, 9.326, 8.275], [4.945, 4.82, 6.045], [0.233, 7.231, 5.376], [0.929, 6.816, 13.174], [9.237, 6.753, 5.815], [3.55, 7.831, 9.716], [8.638, 3.799, 6.1], [2.546, 6.866, 8.8], [3.883, 5.871, 6.62], [1.753, 7.31, 5.902], [2.431, 6.564, 13.704], [10.231, 5.963, 16.355], [3.646, 0.357, 10.606], [9.83, 2.774, 5.599], [2.514, 5.866, 5.724], [5.71, 3.415, 8.073], [7.38, 4.09, 14.782], [8.808, 4.039, 15.434], [7.04, 8.724, 5.899], [10.385, 6.479, 18.019], [8.682, 10.155, 14.822], [8.46, 1.379, 8.08], [5.585, 3.204, 9.68], [4.606, 9.602, 12.769], [4.424, 7.41, 6.645], [7.784, 7.58, 11.48], [5.634, 8.903, 5.094], [6.496, 4.878, 11.973], [0.23, 2.283, 11.199], [9.16, 6.843, 7.438], [8.917, 5.226, 5.387], [3.024, 1.552, 9.732], [7.848, 7.545, 9.819], [3.354, 1.25, 6.576], [6.888, 8.104, 7.42], [7.696, 8.967, 12.308], [7.098, 3.296, 5.803], [4.581, 2.198, 6.064], [8.854, 0.055, 7.23], [9.372, 2.554, 15.514], [2.609, 0.866, 13.017], [1.863, 7.658, 7.522], [6.667, 6.494, 12.022], [5.434, 4.193, 13.032], [3.323, 10.198, 12.077], [8.114, 7.74, 5.152], [9.167, 1.527, 23.891], [1.601, 1.752, 18.581], [0.244, 1.247, 19.967], [6.358, 1.524, 23.941], [9.168, 5.029, 23.889], [9.091, 0.392, 17.832], [1.428, 3.276, 22.13], [3.923, 8.525, 23.892], [5.175, 8.36, 19.14], [7.958, 5.027, 20.073], [9.861, 0.719, 15.973], [10.462, 10.274, 23.518], [0.117, 3.278, 18.461], [2.642, 0.832, 15.118], [3.918, 1.532, 23.887], [5.37, 0.927, 19.115], [7.795, 1.526, 22.418], [3.783, 2.606, 14.84], [3.959, 6.775, 21.932], [1.302, 1.508, 16.582], [9.174, 8.527, 23.892], [10.24, 7.461, 15.719], [6.75, 9.48, 17.408], [3.915, 5.029, 23.893], [6.357, 5.025, 23.942], [3.953, 3.282, 21.932], [5.849, 2.844, 14.961], [5.212, 6.776, 23.518], [7.048, 1.005, 18.041], [2.546, 5.027, 22.416], [9.103, 3.311, 19.788], [9.257, 6.934, 19.749], [3.911, 6.767, 19.815], [6.678, 3.276, 22.129], [10.465, 6.776, 23.514], [8.154, 8.627, 20.374], [2.735, 6.589, 18.17], [8.057, 1.422, 20.194], [2.954, 1.477, 20.247], [9.204, 3.275, 21.934], [1.291, 4.982, 18.735], [6.833, 5.135, 17.959], [7.795, 5.026, 22.418], [9.47, 10.227, 19.87], [9.207, 10.274, 21.934], [1.108, 5.026, 23.939], [4.041, 10.212, 15.609], [3.874, 10.16, 19.732], [1.108, 1.525, 23.945], [6.364, 8.527, 23.944], [6.681, 10.275, 22.126], [5.207, 3.276, 23.516], [2.756, 5.11, 20.308], [5.335, 5.391, 19.295], [6.683, 6.777, 22.131], [5.215, 10.274, 23.516], [1.431, 10.276, 22.13], [3.958, 10.273, 21.935], [0.009, 8.625, 19.31], [9.208, 6.777, 21.932], [5.537, 4.1, 16.741], [2.55, 8.527, 22.418], [2.544, 1.526, 22.419], [2.518, 10.341, 18.292], [7.47, 3.122, 18.39], [1.434, 6.778, 22.124], [10.436, 5.161, 20.176], [10.458, 3.275, 23.518], [0.901, 10.054, 15.126], [7.799, 8.526, 22.419], [1.114, 8.524, 23.941], [2.865, 8.478, 20.332], [8.792, 5.018, 16.795], [6.442, 1.514, 13.522], [1.461, 8.387, 17.194], [3.315, 6.75, 12.29], [6.152, 9.84, 14.457], [7.973, 4.137, 12.109], [3.248, 3.364, 12.59], [7.625, 7.072, 18.434], [5.719, 6.854, 16.983], [1.152, 5.138, 16.554], [6.492, 1.441, 16.225], [10.03, 8.825, 13.473], [3.56, 5.268, 16.24], [9.857, 1.243, 12.055], [2.654, 4.98, 14.019], [9.85, 5.069, 14.709], [2.748, 3.442, 18.265], [4.6, 3.188, 19.697], [7.765, 1.946, 11.934], [10.042, 5.232, 12.614]]}, "structure_after_r2SCAN": {"cell_angstrom": [10.5, 10.5, 29.0], "elements": "Si O Si O O O O O O Si O O Si O O O Si O O O Si O O O Si O O O O O Si O Si Si Si Si Si Si O O O O O Si Si O O O Si O O Si O Si Si O O Si O Si O O O O Si O O O O O Si O O Hf O O O O O O O O Hf Hf O Hf O O Hf O O O O O O O O O Hf Hf Hf Hf Hf Hf Hf O Hf O O O O O Hf Hf Hf Hf O O O Hf O O O Hf O O O Hf O O O O O Hf Hf O O O O Hf O Hf O O O O La O La O La O O O O La La O O O O La Lu Lu", "tags": "00101001100001000111111100000101000011100011011011010110011001000110111021122122111211212121211222121211122111121121221122221122221212211212122111111111111111111111", "positions_angstrom": [[4.132, 8.754, 5.756], [2.688, 8.373, 5.055], [6.493, 8.026, 17.63], [7.721, 10.191, 6.118], [2.219, 9.063, 11.676], [3.812, 10.216, 6.364], [1.936, 1.716, 5.875], [4.031, 2.843, 10.052], [2.934, 7.36, 14.905], [5.612, 3.394, 6.468], [0.353, 2.418, 7.965], [10.269, 0.332, 6.471], [8.254, 7.881, 8.292], [9.597, 2.808, 10.14], [8.756, 3.938, 7.727], [3.432, 5.638, 8.175], [9.342, 2.672, 8.558], [1.623, 1.718, 10.319], [9.291, 7.066, 11.813], [6.618, 2.093, 10.221], [2.692, 7.617, 11.047], [5.887, 4.603, 10.462], [0.862, 3.511, 11.96], [1.616, 6.618, 10.153], [0.407, 1.832, 6.426], [3.043, 1.366, 8.144], [9.001, 9.326, 8.275], [4.945, 4.82, 6.045], [0.233, 7.231, 5.376], [1.078, 6.856, 12.917], [9.237, 6.753, 5.815], [3.54, 7.867, 9.658], [8.638, 3.799, 6.1], [2.546, 6.866, 8.8], [3.883, 5.871, 6.62], [1.753, 7.31, 5.902], [2.542, 6.601, 13.549], [10.386, 6.006, 16.083], [3.782, 0.304, 10.512], [9.83, 2.774, 5.599], [2.514, 5.866, 5.724], [5.71, 3.415, 8.073], [7.47, 4.168, 14.7], [8.955, 4.08, 15.204], [7.04, 8.724, 5.899], [10.569, 6.551, 17.732], [8.84, 10.226, 14.58], [8.46, 1.379, 8.08], [5.635, 3.212, 9.672], [4.704, 9.552, 12.69], [4.424, 7.41, 6.645], [7.808, 7.601, 11.44], [5.634, 8.903, 5.094], [6.582, 4.882, 11.94], [0.326, 2.216, 11.152], [9.16, 6.843, 7.438], [8.917, 5.226, 5.387], [3.107, 1.513, 9.717], [7.815, 7.527, 9.789], [3.354, 1.25, 6.576], [6.888, 8.104, 7.42], [7.728, 9.001, 12.228], [7.098, 3.296, 5.803], [4.581, 2.198, 6.064], [8.854, 0.055, 7.23], [9.517, 2.595, 15.19], [2.769, 0.898, 12.889], [1.863, 7.658, 7.522], [6.741, 6.495, 12.024], [5.527, 4.218, 13.007], [3.452, 10.183, 11.995], [8.114, 7.74, 5.152], [9.349, 1.554, 23.574], [1.755, 1.807, 18.312], [0.378, 1.341, 19.699], [6.54, 1.552, 23.625], [9.35, 5.057, 23.572], [9.287, 0.378, 17.558], [1.61, 3.303, 21.813], [4.105, 8.553, 23.576], [5.335, 8.377, 18.787], [8.127, 5.047, 19.749], [10.027, 0.776, 15.719], [10.644, 10.301, 23.201], [0.289, 3.327, 18.156], [2.812, 0.854, 14.973], [4.1, 1.559, 23.57], [5.531, 0.93, 18.817], [7.977, 1.554, 22.102], [3.91, 2.64, 14.723], [4.141, 6.802, 21.616], [1.428, 1.587, 16.328], [9.356, 8.555, 23.575], [10.364, 7.496, 15.43], [6.933, 9.464, 17.056], [4.097, 5.057, 23.576], [6.539, 5.052, 23.626], [4.135, 3.31, 21.616], [5.975, 2.867, 14.837], [5.394, 6.803, 23.201], [7.24, 0.988, 17.814], [2.729, 5.055, 22.1], [9.298, 3.318, 19.484], [9.431, 6.982, 19.446], [4.098, 6.795, 19.515], [6.86, 3.304, 21.812], [10.647, 6.804, 23.197], [8.324, 8.674, 20.048], [2.921, 6.607, 17.878], [8.214, 1.422, 19.888], [3.112, 1.502, 19.938], [9.386, 3.302, 21.618], [1.452, 5.031, 18.445], [7.037, 5.138, 17.711], [7.977, 5.054, 22.101], [9.683, 10.246, 19.583], [9.389, 10.302, 21.617], [1.29, 5.054, 23.623], [4.206, 10.252, 15.498], [4.021, 10.188, 19.41], [1.29, 1.552, 23.629], [6.546, 8.555, 23.627], [6.863, 10.303, 21.809], [5.389, 3.304, 23.199], [2.926, 5.144, 19.998], [5.528, 5.431, 19.033], [6.865, 6.805, 21.815], [5.397, 10.302, 23.2], [1.613, 10.304, 21.813], [4.14, 10.3, 21.618], [0.218, 8.641, 19.086], [9.39, 6.805, 21.615], [5.638, 4.029, 16.634], [2.732, 8.555, 22.102], [2.726, 1.554, 22.102], [2.642, 10.388, 17.992], [7.678, 3.12, 18.099], [1.616, 6.805, 21.807], [10.594, 5.191, 19.875], [10.64, 3.302, 23.202], [1.062, 10.078, 14.923], [7.982, 8.554, 22.103], [1.296, 8.552, 23.624], [3.052, 8.504, 20.018], [8.998, 5.043, 16.575], [6.512, 1.539, 13.376], [1.653, 8.395, 16.87], [3.49, 6.808, 12.191], [6.329, 9.847, 14.36], [8.06, 4.144, 12.021], [3.347, 3.37, 12.504], [7.794, 7.092, 18.13], [5.901, 6.838, 16.656], [1.298, 5.174, 16.276], [6.71, 1.443, 16.009], [10.176, 8.91, 13.228], [3.739, 5.267, 16.027], [9.982, 1.135, 11.981], [2.732, 5.02, 13.856], [9.971, 5.115, 14.453], [2.91, 3.48, 17.957], [4.768, 3.22, 19.356], [7.881, 1.92, 11.855], [10.17, 5.278, 12.369]]}, "run_times": ["melt and quench of 2 cells with the learned potential PET-MAD, 64 runs (164 atoms): 2,238 to 6,788 s each on 4 vCPUs (AMD EPYC, Intel Xeon).", "r²SCAN relaxation, 128 runs (164 atoms): 142 to 1,430 s each on 16 vCPUs (AMD EPYC, Intel Xeon).", "HSE06 single point, 4 runs (164 atoms): 454 to 847 s each on 16 vCPUs (AMD EPYC, Intel Xeon)."]}